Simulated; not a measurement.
{"formula": "K2(OH)Br", "space_group": "P2_1/m", "property": "Seebeck coefficient against doping and temperature", "of": {"carriers": "electrons"}, "method": {"name": "Boltzmann equation at a constant relaxation time, on HSE06's bands with spin–orbit coupling, as our own script fitted them to its levels and r²SCAN's", "program": "The DFT code and BoltzTraP2 26.3.1", "known_error": "In our only tests with gaps over 1 eV in r²SCAN, on three oxides and TiCoSb, whose gaps reach 2.2 eV, it fell short of all 14 measured coefficients, typically by a third."}, "notes": ["BoltzTraP2 interpolated the bands from 144 k-points that symmetry leaves distinct, and misses further points near the edges by about 2 meV.", "Each mass is that of one parabolic band with as many electrons and the same conductivity or Seebeck coefficient.", "The values without an axis are for grains of all orientations side by side. In so low a symmetry the axes are the conductivity's principal ones, which are found anew at each doping and temperature.", "While one sign of carrier conducts, the coefficient depends on how the relaxation time changes with energy, and not on its length. The second set of values has scattering in proportion to the density of states, which in doped crystals missed measurements by more, nearly always falling short, and sometimes had the wrong sign.", "The highest power factor is sought among the dopings of 10¹⁷ to 10²¹ per cm³ that give the coefficient the carriers' own sign, and leave the Fermi level within 0.5 eV of the gap.", "Doping only moves the Fermi level in the static crystal's bands, which is crude at 10²¹ per cm³. Phonon drag and polarons are left out, and whether the crystal can be so doped or so heated isn't calculated.", "The remaining notes are on the crystal's structure and ground state.", "The gap in r²SCAN is typically 20 to 30% too narrow, by our tests."], "caution": "Some of these results are doubtful; see the notes after them.", "structure": {"cell": {"a": 6.71, "b": 4.248, "c": 8.47, "beta": 108.15}, "sites": [["K", "2e", 0.205, 0.25, 0.3818], ["K", "2e", 0.2098, 0.25, 0.966], ["O", "2e", 0.8135, 0.25, 0.8281], ["H", "2e", 0.6622, 0.25, 0.7887], ["Br", "2e", 0.6784, 0.25, 0.3]], "relaxed_in": "r²SCAN", "starting_structure": "a calculated one from the Materials Project"}, "values": {"net_doping_per_cm3": [1e+18, 1e+19, 1e+20, 1e+21], "seebeck_coefficient_microvolt_per_K": {"300 K": [-383, -194, -59, null], "600 K": [-473, -278, -110, null], "900 K": [-527, -330, -150, null]}, "seebeck_coefficient_with_scattering_by_density_of_states_microvolt_per_K": {"300 K": [-333, -152, -37, null], "600 K": [-424, -232, -75, null], "900 K": [-477, -281, -108, null]}, "seebeck_coefficient_by_axis_microvolt_per_K": {"best conducting": {"300 K": [-383, -194, -59, null], "600 K": [-473, -279, -110, null], "900 K": [-527, -331, -150, null]}, "second": {"300 K": [-383, -194, -59, null], "600 K": [-473, -278, -110, null], "900 K": [-527, -330, -150, null]}, "third": {"300 K": [-383, -194, -59, null], "600 K": [-473, -278, -110, null], "900 K": [-526, -330, -149, null]}}, "conductivity_over_relaxation_time_1e18_per_ohm_m_s": {"300 K": [0.066, 0.65, 6.2, null], "600 K": [0.064, 0.63, 6.1, null], "900 K": [0.062, 0.62, 6.0, null]}, "conductivity_over_relaxation_time_by_axis_1e18_per_ohm_m_s": {"best conducting": {"300 K": [0.067, 0.67, 6.4, null], "600 K": [0.065, 0.65, 6.3, null], "900 K": [0.064, 0.63, 6.2, null]}, "second": {"300 K": [0.065, 0.64, 6.1, null], "600 K": [0.063, 0.63, 6.0, null], "900 K": [0.061, 0.61, 5.9, null]}, "third": {"300 K": [0.065, 0.64, 6.1, null], "600 K": [0.063, 0.63, 6.0, null], "900 K": [0.061, 0.61, 5.9, null]}}, "fermi_level_above_the_conduction_band_bottom_eV": {"300 K": [-0.05, 0.02, 0.18, null], "600 K": [-0.15, -0.03, 0.17, null], "900 K": [-0.28, -0.1, 0.14, null]}, "conductivity_mass_in_electron_masses": {"300 K": [0.43, 0.43, 0.45, null], "600 K": [0.44, 0.44, 0.46, null], "900 K": [0.45, 0.46, 0.47, null]}, "seebeck_mass_in_electron_masses": {"300 K": [0.42, 0.42, 0.43, null], "600 K": [0.43, 0.43, 0.43, null], "900 K": [0.43, 0.43, 0.44, null]}, "highest_power_factor_over_relaxation_time_1e10_W_per_m_K2_s": {"300 K": 2.7, "600 K": 7.5, "900 K": 14}, "doping_at_that_power_factor_per_cm3": {"300 K": 3e+19, "600 K": 7e+19, "900 K": 1e+20}, "seebeck_coefficient_at_that_power_factor_microvolt_per_K": {"300 K": -129, "600 K": -131, "900 K": -134}, "gap_of_these_bands_eV": 5.14}, "ground_state": {"method": "r²SCAN", "program": "dft", "energy_above_hull_meV_per_atom": 3, "magnetic_order": "none"}, "notes_on_the_results": {"notes": ["The bands are r²SCAN's, corrected by a fit to HSE06's own levels at 53 k-points. Near the edges the fit misses a point that is left out of it by about 6 meV, on average.", "The bands have a gap of 5.14 eV, against a gap of 4.28 eV in r²SCAN with spin–orbit coupling.", "Within 0.3 eV of their bottom, the conduction bands have minima at Γ (one valley). Near the valence band's top the fit misses one of HSE06's own levels by 25 meV.", "A null Seebeck coefficient at one doping is where the Fermi level would lie over 0.5 eV beyond the gap, which wasn't calculated."]}, "run_times": {"this_property": ["r²SCAN+SOC single point with band energies, 5 runs (10 atoms, 36 k-points): from 3 s (bands at 12 k-points) to 16 s (bands at 46 k-points) on 16 vCPUs, summing to 60 s.", "Gaussian-process model of a hybrid's correction to the bands, 3 runs: 2 s each on 4 vCPUs, summing to 6 s.", "HSE06+SOC single point with band energies, 2 runs (10 atoms, 30 k-points, light settings): 60 s (bands at 23 k-points) and 77 s (bands at 18 k-points) on 16 vCPUs.", "BoltzTraP2, band interpolation and Boltzmann transport (10 atoms, 9 bands, 144 irreducible k-points): 6 s on 4 vCPUs (AMD EPYC).", "BoltzTraP2, band interpolation and search for valleys (10 atoms, 9 bands, 144 irreducible k-points): 3 s on 4 vCPUs (AMD EPYC).", "Together these used 54 vCPU-minutes."]}}